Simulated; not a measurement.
{"formula": "RhSiTe", "space_group": "P2_1/c", "property": "Bader charges", "method": {"name": "r²SCAN, with Bader's analysis of the density", "program": "our DFT code", "known_error": "In our tests on over 100 crystals, our DFT code's and VASP's mean charges of an element differed by 0.01 e in the median, and by about 0.3 e at most, in perchlorates, where our DFT code's match a calculation with all the electrons."}, "notes": ["A Bader charge is not an oxidation state: in a salt it's usually smaller, and in an alloy it also counts how the atoms share the space.", "Our own script averages the atoms' charges, and gives any maximum of the density on a bond between two like atoms of a non-metal or metalloid to those atoms.", "The values leave out spin–orbit coupling."], "caution": "The crystal's structure or ground state is in some doubt; see the notes after the results.", "values": {"mean_charges_e": {"Rh": -0.7, "Si": 0.81, "Te": -0.11}, "mean_basin_volumes_Å3": {"Rh": 18.4, "Si": 14.0, "Te": 25.4}}, "structure": {"cell": {"a": 6.38, "b": 6.286, "c": 6.354, "beta": 114.82}, "sites": [["Rh", "4e", 0.2111, 0.0149, 0.2091], ["Si", "4e", 0.142, 0.1475, 0.8341], ["Te", "4e", 0.3395, 0.6193, 0.147]], "relaxed_in": "r²SCAN", "starting_structure": "a calculated one from the Alexandria database"}, "ground_state": {"method": "r²SCAN", "program": "our DFT code", "energy_above_hull_meV_per_atom": 18, "magnetic_order": "none"}, "notes_on_the_results": {"notes": ["The remaining notes are on the crystal's structure and ground state.", "Another structure of this formula, one built by analogy in space group Pbca, lies 8 meV per atom below the crystal.", "Without spin–orbit coupling, a narrow gap in r²SCAN of a compound of Sb, Te, Hg or Tl can be too wide as well as too narrow."]}, "run_times": {"this_property": ["Our DFT code, r²SCAN single point with Bader charges (12 atoms, 180 k-points): 33 s on 4 vCPUs (AMD EPYC)."]}}